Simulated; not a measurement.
{"formula": "K2Ce2Se5", "space_group": "Cmce", "property": "magnetic ground state among collinear orders", "method": {"name": "r²SCAN+rVV10", "program": "dft", "known_error": "On compounds of Ce, Yb and the actinides in our tests, it told rightly whether a magnet has a net moment or is an antiferromagnet in 29 of 41, and gave moments to 30 of 43 that have no magnetic order."}, "notes": ["r²SCAN leaves the 4f electron of trivalent Ce at the Fermi level, which can make an insulator a metal. A partly filled 4f shell has several states in r²SCAN, and a calculation can end in one that is up to 0.1 eV per atom above the lowest."], "caution": "Some of these results are doubtful; see the notes after them.", "values": {"magnetic_order": "none", "kind_of_order_is_decided_in_this_method": true, "net_moment_μB_per_formula_unit": 0.0}, "structure": {"cell": {"a": 15.843, "b": 7.99, "c": 7.999}, "sites": [["K", "8d", 0.2047, 0, 0], ["Ce", "8f", 0, 0.1633, 0.3369], ["Se", "4a", 0, 0, 0], ["Se", "16g", 0.1159, 0.1454, 0.6451]], "relaxed_in": "r²SCAN+rVV10", "starting_structure": "a calculated one from the Alexandria database"}, "ground_state": {"method": "r²SCAN+rVV10", "program": "dft", "energy_above_hull_meV_per_atom": 55}, "notes_on_the_results": {"notes": ["No moments survive from a start with parallel spins.", "At its size, the gap in r²SCAN+rVV10 is typically 20 to 40% too narrow, by our tests, and can be under half the real one.", "Its Ce comes out tetravalent, with no moment, which is doubtful in a compound without N, O, F or Cl: in our tests Ce was trivalent in all 30 such compounds that had a gap and a measured structure, though most of their formulas ask for that. So the real crystal, if it exists, may have moments on Ce, and then a narrower gap or none, whatever the method's usual error."]}}